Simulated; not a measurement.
{"subject": "A step of wet etching: the Si–Si bond of SiHF–Si on an edge of a ten-atom cage cut from silicon and capped with H, as on a (100) face, attacked in water by H₂O₂ with HCl, as an oxidant, with 3 further water molecules", "context": "The cluster is a free molecule that stands for one site of silicon, with no lattice to hold it. The etchant is met in the SC-2 clean. Clusters and etchants are crossed systematically, so this needn't be a workable etch, and one step's rate isn't a film's etch rate.", "cluster_smiles": "F[SiH:1]1[SiH]2[SiH2][SiH]3[SiH2][SiH]([SiH2]2)[SiH2][SiH:2]1[SiH2]3", "etchant_smiles": "[OH:3][OH:4].Cl", "numbered_atoms": "1 is the centre, 2 leaves it, and 3 or an atom like it attacks, and parts from 4. Protons on N, O, S and halogens are free to move, so the names are of the starting forms.", "total_charge": 0, "method": {"search": "A learned potential (OrbMol-v2), with a correction for the solvent that we fitted to DFT, searched at random for the complexes, intermediates and saddles, with protons passing directly or by way of the other molecules. It kept only paths on which the named etchant breaks the named bond, though a water may bind the centre too, and which leave the cluster's other bonds whole. So an attack by another of the molecules, on another bond or on a capping group may be faster. Most of that search ran on a quicker network that we taught to copy the potential, which then refined the lowest. All structures are closed shells, so no path by way of radicals, or of the solid's own electrons and holes, was searched.", "structures_and_vibrations": "B3LYP-D4 in PySCF, in a C-PCM continuum of water with SMD's radii (but at least 2 Å for metals), then converged the lowest candidates, followed each saddle downhill to both its ends by relaxations in short steps, and gave the vibrations, by differences of its forces. Its basis is def2-SVP on H to F, and def2-TZVP on heavier atoms without the main groups' f functions, with diffuse functions on N, chalcogens and halogens. Every structure, vibration and energy here is from DFT or beyond. ", "energies": "Final energies are single points by PySCF, in the def2-TZVPD basis with density fitting, in SMD's continuum of water at 25 °C, with SMD18's radii for Br and I and at least 2 Å for each metal. Elements past Kr have def2's scalar-relativistic core potentials, and there is no other relativity, no spin–orbit coupling and no counterpoise correction. The second continuum is C-PCM, with 1.2 times the van der Waals radii (1.32 Å for H, and at least 2.4 Å for metals) and no surface tensions. The values in a vacuum are on the same structures. There most ions with two or more negative charges don't bind their last electrons, which only the basis holds in. CCSD(T) is a composite estimate of its basis limit in a vacuum, with ωB97M-V's solvation energy added: Hartree–Fock in quadruple zeta, MP2's correlation extrapolated from triple and quadruple zeta (both by PySCF), and Psi4's DLPNO-CCSD(T) less its local MP2 in triple zeta, with its normal cut-offs, but for a tight one on pairs and looser ones on triples. The bases are jun-cc-pV(n+d)Z for H, B to F and Al to Cl, cc-pwCVnZ for the d block, and aug-cc-pwCVnZ less its highest diffuse shell for the heavier p block, with core potentials from Cu on. The d block's outer cores and the heavier p block's d shells are correlated, and other cores are frozen. On 14 small reactions of ours, the local approximation was 0.014 eV (0.6% of their mean size) from canonical CCSD(T) on average, and at most 0.04 eV (3%), and bound every complex a little too weakly.", "charges_and_bond_orders": "Charges, Wiberg's bond orders (both in intrinsic atomic orbitals) and frontier levels are ωB97M-V's in SMD. Atoms are numbered by their lines in that point's own structure, and angles are in degrees.", "free_energies": "A free energy adds to each method's energy the zero-point and thermal terms of a rigid rotor and harmonic oscillator, with Grimme's free-rotor entropy for soft modes, at 1 mol/L. Each state is the lowest arrangement that was found for it, with no symmetry number or entropy of conformers, so values are for one bond. Changes of conformer and of hydrogen bonds, the moves of protons away from an intermediate's centre or within the reactants' and products' complexes, and a metal's uptake of water are all taken to be fast.", "barriers_and_rates": "The barrier is the largest rise in free energy along the path, from the separate reactants, their complex, or any intermediate that is reached before that rise's top. B3LYP-D4, with estimated thermal terms, judges which minima off the path are so reached. But where such a minimum seemed deep enough to raise the barrier, and its way in lay within about 30 kJ/mol of that top, ωB97M-V at 25 °C settles it for all methods. Every method's barrier is along the path that is lowest by ωB97M-V, which needn't be its own lowest. Rates are Eyring's, with no tunnelling or recrossing. The continuum is that of pure water at 25 °C at every temperature, which is a rough stand-in for a hot or concentrated bath, and its own entropy is counted in the energy. Bringing molecules together costs a gas's entropy here, so a barrier from the separate reactants probably grows too fast with temperature, by roughly 15 kJ/mol in 100 K, and these rates give no reliable activation energy."}, "known_errors": "These calculations missed their check against measurements, in every method. On 31 measured rates of molecules in water, ωB97M-V's barriers are 13 kJ/mol (17%) off on average, which is over a hundredfold in rate. It orders 49 of 53 clearly different pairs of molecules' rates rightly, but its differences are about as far off as the measured ones are large. Against 19 etch rates of Si, Ge and their compounds, each taken as one site's barrier, it's 27 kJ/mol (30%) off, and orders only 16 of 21 clear pairs rightly, so it doesn't predict selectivities. Its 22 activation energies are 30 kJ/mol (51%) too low on average. No molecule tested an oxidation, fluoride's attack on Si, or any bond of Si or Ge but Si–O, and nothing tested HfO₂, ZrO₂, a low-k film or any III–V compound but AlN. For Si–Si and Si–H bonds, ωB97M-V's barriers are 4 kJ/mol (5%) off on average against five etch rates of silicon, in baths with no oxidant. In our oxidations by peroxides, ωB97M-V is on average 14 kJ/mol (about 12% of the barrier) above CCSD(T) at 100 highest saddles whose O–O is over 1.7 Å, by up to 49, but on average level with it at 292 shorter ones. So a barrier with a long O–O is probably too high, and its choice between two mechanisms with unlike O–O lengths is unreliable. The products' complex is the lowest oxidised form that was found, which may lie further steps beyond the last saddle. In our own tests, three new searches in place of the one, with an earlier and less thorough way of following them up, moved 102 barriers by 4 kJ/mol (6%) on average, 13 of them by over 10, and by at most 26. Converging and vibrating the structures again in a triple-zeta basis on every atom moved 21 smaller cases' barriers by 1.2 kJ/mol (1.4%) on average, and by at most 4. The forces leave out the grid's response. Adding it, on a finer grid, moved 34 structures' free energies by 0.3 kJ/mol on average (0.4% of a typical barrier), and by at most 3.", "separate_reactants": {"about": "The zero of every level is the cluster alone at 1 mol/L, and the etchant together with its waters at 1 mol/L, each in the continuum. That leaves out the coming together of Cl⁻, H₃O⁺ and H₂O₂ from a dilute bath, whose free energy is +42 kJ/mol by ωB97M-V at 1 mol/L, from three waters round each.", "cluster": {"centre": "Si2", "centre's_charge": 0.78, "centre's_neighbours": [{"atoms": "Si2–Si10", "group": "SiH(Si)(Si), which leaves", "length_ang": 2.346, "bond_order": 0.96, "charge": -0.01}, {"atoms": "Si2–F1", "group": "F", "length_ang": 1.648, "bond_order": 0.6, "charge": -0.59, "hydrogen_bonds_accepted": 0, "angle_from_the_leaving_atom": 109}, {"atoms": "Si2–Si3", "group": "SiH(Si)(Si)", "length_ang": 2.346, "bond_order": 0.96, "charge": -0.01, "angle_from_the_leaving_atom": 111}, {"atoms": "Si2–H12", "group": "H", "length_ang": 1.487, "bond_order": 0.92, "charge": -0.13, "angle_from_the_leaving_atom": 111}], "highest_filled_eV": -9.369, "lowest_empty_eV": 0.244}, "etchant_with_its_waters": {"molecules": "H₂O₂ + Cl⁻ + H₃O⁺ + 2 H₂O", "highest_filled_eV": -9.955}}, "mechanism": "oxidation in one step", "lowest_path_found": [{"point": "the reactants' complex", "molecules": "Si₁₀H₁₅F + H₂O₂ + Cl⁻ + H₃O⁺ + 2 H₂O", "free_energy_at_25_C_kJ_per_mol": {"ωB97M-V": 29.8, "PBE0-D3(BJ)": 28.2, "r²SCAN-D4": 29.2, "LC-ωPBE-D3(BJ)": 30.0, "ωB97M-V in C-PCM": 34.4}, "energy_without_thermal_terms_by_ωB97M-V_kJ_per_mol": -21.1, "centre": "Si2", "centre's_charge": 0.75, "centre's_neighbours": [{"atoms": "Si2–Si10", "group": "SiH(Si)(Si), which leaves", "length_ang": 2.344, "bond_order": 0.97, "charge": -0.0}, {"atoms": "Si2–F1", "group": "F", "length_ang": 1.666, "bond_order": 0.57, "charge": -0.57, "hydrogen_bonds_accepted": 1, "angle_from_the_leaving_atom": 107}, {"atoms": "Si2–Si3", "group": "SiH(Si)(Si)", "length_ang": 2.344, "bond_order": 0.97, "charge": -0.0, "angle_from_the_leaving_atom": 112}, {"atoms": "Si2–H18", "group": "H", "length_ang": 1.486, "bond_order": 0.93, "charge": -0.12, "angle_from_the_leaving_atom": 113}]}, {"point": "saddle 1", "what": "Between the two ends of its descents, Si2–O12 forms, Si2–O13 forms, Si10–O13 forms, Si2–Si10 breaks, O12–O13 breaks, H34 moves from O13 to O16 and H36 moves from O15 to O12.", "unstable_mode_per_cm": "441i", "that_mode_mostly_changes": ["O12–O13", "Si10–O13", "O15–H36"], "free_energy_at_25_C_kJ_per_mol": {"ωB97M-V": 85.2, "PBE0-D3(BJ)": 83.5, "r²SCAN-D4": 55.5, "LC-ωPBE-D3(BJ)": 102.1, "ωB97M-V in C-PCM": 94.9}, "energy_without_thermal_terms_by_ωB97M-V_kJ_per_mol": 27.5, "centre": "Si2", "centre's_charge": 0.88, "centre's_neighbours": [{"atoms": "Si2–Si10", "group": "SiH(Si)(Si), which leaves", "length_ang": 2.427, "bond_order": 0.77, "charge": 0.01}, {"atoms": "Si2–F1", "group": "F", "length_ang": 1.729, "bond_order": 0.45, "charge": -0.65, "hydrogen_bonds_accepted": 0, "angle_from_the_leaving_atom": 91}, {"atoms": "Si2–Si3", "group": "SiH(Si)(Si)", "length_ang": 2.355, "bond_order": 0.93, "charge": -0.01, "angle_from_the_leaving_atom": 111}, {"atoms": "Si2–O12", "group": "OH₂(O)", "length_ang": 2.912, "bond_order": 0.04, "charge": -0.36, "hydrogen_bonds_accepted": 0, "angle_from_the_leaving_atom": 104}, {"atoms": "Si2–O13", "group": "O(O)", "length_ang": 1.846, "bond_order": 0.47, "charge": -0.5, "hydrogen_bonds_accepted": 1, "angle_from_the_leaving_atom": 74}, {"atoms": "Si2–H18", "group": "H", "length_ang": 1.487, "bond_order": 0.9, "charge": -0.17, "angle_from_the_leaving_atom": 130}], "other_changing_bonds": [{"atoms": "Si10–O13", "length_ang": 2.605, "bond_order": 0.12}, {"atoms": "O12–O13", "length_ang": 1.603, "bond_order": 0.79}, {"atoms": "O12–H36", "length_ang": 1.073, "bond_order": 0.57}, {"atoms": "O15–H36", "length_ang": 1.413, "bond_order": 0.26}]}, {"point": "the products' complex", "molecules": "Si₁₀H₁₅OF + H₃O⁺ + Cl⁻ + 3 H₂O", "free_energy_at_25_C_kJ_per_mol": {"ωB97M-V": -483.4, "PBE0-D3(BJ)": -457.1, "r²SCAN-D4": -470.7, "LC-ωPBE-D3(BJ)": -476.5, "ωB97M-V in C-PCM": -483.7}, "energy_without_thermal_terms_by_ωB97M-V_kJ_per_mol": -538.8, "centre": "Si2", "centre's_charge": 1.3, "centre's_neighbours": [{"atoms": "Si2–Si10", "group": "SiH(O)(Si)(Si), which leaves", "length_ang": 3.213, "bond_order": 0, "charge": 0.69}, {"atoms": "Si2–F1", "group": "F", "length_ang": 1.634, "bond_order": 0.61, "charge": -0.59, "hydrogen_bonds_accepted": 0}, {"atoms": "Si2–Si3", "group": "SiH(Si)(Si)", "length_ang": 2.341, "bond_order": 0.92, "charge": -0.05}, {"atoms": "Si2–O12", "group": "O(Si)", "length_ang": 1.623, "bond_order": 0.76, "charge": -1.0, "hydrogen_bonds_accepted": 0}, {"atoms": "Si2–H18", "group": "H", "length_ang": 1.478, "bond_order": 0.88, "charge": -0.17}]}], "barrier": {"at_25_C_kJ_per_mol": {"ωB97M-V": 85.2, "PBE0-D3(BJ)": 83.5, "r²SCAN-D4": 55.5, "LC-ωPBE-D3(BJ)": 102.1, "ωB97M-V in C-PCM": 94.9}, "range_over_the_methods_kJ_per_mol": 46.6, "that_range_as_percent_of_ωB97M-V's_barrier": 55, "by_ωB97M-V_it_runs": "from the separate reactants to saddle 1", "its_parts_by_ωB97M-V_kJ_per_mol": {"energy_in_a_vacuum": 80.9, "the_continuum": -53.5, "zero_point_energy": -0.8, "thermal_enthalpy": -0.3, "minus_T_times_entropy": 58.9}, "the_same_rise_by_the_structures'_B3LYP-D4_kJ_per_mol": 80.4}, "rates": [{"celsius": 25, "barrier_by_ωB97M-V_kJ_per_mol": 85.2, "log10_of_the_rate_per_second_with_1_mol_per_L_of_etchant_with_its_parts_together": {"ωB97M-V": -2.1, "PBE0-D3(BJ)": -1.8, "r²SCAN-D4": 3.1, "LC-ωPBE-D3(BJ)": -5.1, "ωB97M-V in C-PCM": -3.8}}, {"celsius": 80, "barrier_by_ωB97M-V_kJ_per_mol": 96.3, "log10_of_the_rate_per_second_with_1_mol_per_L_of_etchant_with_its_parts_together": {"ωB97M-V": -1.4, "PBE0-D3(BJ)": -1.1, "r²SCAN-D4": 3.0, "LC-ωPBE-D3(BJ)": -3.9, "ωB97M-V in C-PCM": -2.8}}], "net_reaction": {"about": "That bond's reaction with the neutral reagent, between separate molecules in the continuum with no explicit water, each at 1 mol/L but for water, which is pure. The path's own products may differ from these, as by taking up water. Against eight measured equilibria, ωB97M-V's net reactions are 28 kJ/mol (109%) too favourable for the four in which HF replaces a borate's OH, and 6 (47%) off on average for the rest.", "smiles": "F[SiH]1[SiH]2[SiH2][SiH]3[SiH2][SiH]([SiH2]2)[SiH2][SiH]1[SiH2]3 + OO >> F[SiH]1O[SiH]2[SiH2][SiH]3[SiH2][SiH]([SiH2]2)[SiH2][SiH]1[SiH2]3 + O", "free_energy_at_25_C_kJ_per_mol": {"ωB97M-V": -500.2, "PBE0-D3(BJ)": -474.2, "r²SCAN-D4": -489.6, "LC-ωPBE-D3(BJ)": -488.8, "CCSD(T)": -506.0, "ωB97M-V in C-PCM": -502.4}, "energy_without_thermal_terms_by_ωB97M-V_kJ_per_mol": -515.2}, "other_saddles_or_held_points": {"about": "These are the structures' own B3LYP-D4 energies, with no thermal terms, above the reactants' complex. None is on the paths above.", "list": [{"between": ["an adduct", "an adduct"], "is_a_saddle": true, "energy_kJ_per_mol": 33.0, "changing_bonds_ang": ["Si–O 1.95", "O–H 1.27", "O–H 1.16"]}, {"between": ["the reactants' complex", "an adduct"], "is_a_saddle": true, "energy_kJ_per_mol": 35.0, "changing_bonds_ang": ["Si–O 2.06", "O–H 1.28", "O–H 1.14"]}]}, "starts_in_the_search": 8887, "series": ["A bond on an edge of a ten-atom cage cut from silicon and capped with H, as on a (100) face, in which what changes is the centre's groups", "SiHF–Si on an edge of a ten-atom cage cut from silicon and capped with H, as on a (100) face with each etchant"], "structures_ang": {"the separate cluster": ["F -0.754 -3.280 1.879", "Si 0.058 -1.846 1.924", "Si 1.551 -1.776 0.116", "Si 2.694 0.276 0.204", "Si 1.166 2.051 0.071", "Si -0.038 1.891 -1.937", "Si -1.201 -0.147 -2.011", "Si 0.331 -1.922 -1.885", "Si -2.692 -0.261 -0.201", "Si -1.504 -0.098 1.818", "Si -0.322 1.932 1.881", "H 0.779 -1.851 3.225", "H 2.516 -2.908 0.225", "H 3.473 0.363 1.470", "H 3.652 0.344 -0.934", "H 1.904 3.347 0.119", "H -1.000 3.023 -2.037", "H 0.899 1.978 -3.092", "H -1.965 -0.242 -3.289", "H -0.391 -3.223 -1.938", "H 1.267 -1.865 -3.041", "H -3.677 0.852 -0.287", "H -3.442 -1.546 -0.240", "H -2.432 -0.191 2.981", "H -1.295 3.058 1.814", "H 0.423 2.041 3.166"], "the reactants' complex": ["F 0.311 -2.028 -1.948", "Si -1.237 -1.419 -2.050", "Si -2.173 -1.484 0.098", "Si -0.799 -0.244 1.542", "Si -0.585 1.951 0.739", "Si -2.718 2.933 0.681", "Si -4.125 1.719 -0.754", "Si -4.304 -0.499 -0.007", "Si -3.218 1.719 -2.918", "Si -1.071 0.767 -2.882", "Si 0.324 1.969 -1.426", "O 3.758 0.107 0.162", "O 3.105 0.782 1.251", "Cl 3.530 -1.213 3.608", "O 5.861 -0.770 1.494", "O 2.160 -3.237 1.743", "O 2.569 -2.082 -0.433", "H -1.922 -2.340 -2.993", "H -2.274 -2.902 0.548", "H -1.417 -0.218 2.897", "H 0.530 -0.897 1.651", "H 0.298 2.730 1.655", "H -2.618 4.340 0.205", "H -3.300 2.951 2.052", "H -5.480 2.340 -0.785", "H -5.177 -1.278 -0.928", "H -4.911 -0.535 1.351", "H -3.111 3.113 -3.429", "H -4.095 0.951 -3.844", "H -0.493 0.725 -4.255", "H 1.681 1.362 -1.434", "H 0.441 3.374 -1.904", "H 4.656 -0.147 0.542", "H 3.118 0.114 1.991", "H 1.212 -3.254 1.956", "H 6.507 -0.107 1.787", "H 5.319 -0.970 2.292", "H 2.352 -2.580 0.476", "H 2.567 -2.625 2.414", "H 2.996 -1.175 -0.210", "H 1.734 -1.942 -0.932"], "saddle 1": ["F 3.436 -0.271 0.802", "Si 1.763 -0.602 1.084", "Si 1.509 -2.167 -0.658", "Si -0.633 -2.064 -1.608", "Si -1.106 0.112 -2.351", "Si 0.482 0.663 -3.992", "Si 2.640 0.589 -3.066", "Si 3.052 -1.604 -2.333", "Si 2.730 2.150 -1.314", "Si 1.144 1.623 0.339", "Si -0.968 1.742 -0.666", "O -0.752 -1.726 2.031", "O -0.032 -0.408 1.472", "Cl -0.619 -1.431 5.019", "O -3.128 -1.203 1.528", "O -0.974 1.055 3.427", "O -3.454 1.250 2.770", "H 2.037 -1.105 2.457", "H 1.778 -3.564 -0.201", "H -1.681 -2.525 -0.657", "H -0.699 -2.965 -2.795", "H -2.468 0.143 -2.962", "H 0.207 2.026 -4.530", "H 0.390 -0.295 -5.130", "H 3.635 0.972 -4.112", "H 2.924 -2.516 -3.506", "H 4.451 -1.722 -1.834", "H 4.101 2.232 -0.741", "H 2.404 3.493 -1.880", "H 1.241 2.607 1.457", "H -1.152 3.071 -1.319", "H -2.066 1.586 0.325", "H -0.658 -1.676 3.044", "H -0.567 0.638 2.596", "H -3.335 -0.322 1.923", "H -1.778 -1.511 1.805", "H -3.255 -1.100 0.571", "H -1.969 1.186 3.221", "H -0.901 0.314 4.121", "H -4.101 1.329 3.491", "H -3.630 1.995 2.170"], "the products' complex": ["F -3.951 -0.121 0.543", "Si -2.423 0.449 0.437", "Si -1.167 -0.749 2.009", "Si 1.149 -0.401 1.876", "Si 2.062 -1.189 -0.138", "Si 1.644 -3.499 -0.222", "Si -0.672 -3.884 -0.271", "Si -1.634 -3.033 1.696", "Si -1.581 -2.909 -2.205", "Si -1.113 -0.606 -2.301", "Si 1.205 -0.270 -2.121", "O -1.931 0.169 -1.084", "O 0.258 2.331 -0.028", "Cl 2.462 4.507 2.695", "O 2.726 2.950 0.045", "O -0.399 3.517 2.122", "O -0.927 3.280 -2.125", "H -2.558 1.905 0.645", "H -1.655 -0.341 3.359", "H 1.754 -1.229 2.960", "H 1.502 1.014 2.147", "H 3.537 -0.959 -0.099", "H 2.276 -4.086 -1.437", "H 2.234 -4.167 0.972", "H -0.932 -5.354 -0.312", "H -3.108 -3.243 1.679", "H -1.077 -3.790 2.852", "H -3.053 -3.135 -2.255", "H -0.968 -3.557 -3.398", "H -1.610 -0.032 -3.581", "H 1.815 -1.036 -3.246", "H 1.581 1.158 -2.290", "H -1.831 2.929 -2.187", "H -0.659 2.874 2.800", "H 1.268 2.538 -0.070", "H 3.303 2.179 0.168", "H 2.750 3.440 0.911", "H -0.082 2.807 0.824", "H 0.492 3.856 2.408", "H -0.202 2.720 -0.848", "H -0.485 2.968 -2.932"]}, "run_times": ["search by a learned potential (OrbMol-v2) plus a model of solvation (41 atoms): 1,010 s on 32 vCPUs (Intel Xeon).", "convergence of saddles, with the descents to their ends, by B3LYP-D4 in C-PCM water, in PySCF, 4 runs (41 atoms): 2,605 to 11,412 s each on 32 vCPUs (AMD EPYC, Intel Xeon).", "relaxation of the lowest candidates by B3LYP-D4 in C-PCM water, in PySCF, 2 runs (41 atoms): 1,781 to 2,487 s each on 32 vCPUs (AMD EPYC, Intel Xeon).", "vibrations by B3LYP-D4 in C-PCM water, in PySCF, 11 runs (26 to 41 atoms): 704 to 2,215 s each on 32 vCPUs (AMD EPYC, Intel Xeon).", "search by a learned potential (OrbMol-v2) plus a model of solvation, 3 runs (15 to 27 atoms): 46 to 372 s each on 16 vCPUs (AMD EPYC).", "relaxation of the lowest candidates by B3LYP-D4 in C-PCM water, in PySCF, 2 runs (26 to 27 atoms): 101 to 117 s each on 16 vCPUs (AMD EPYC, Intel Xeon).", "relaxation of the lowest candidates by B3LYP-D4 in C-PCM water, in PySCF, 3 runs (3 to 15 atoms): 17 to 183 s each on 4 vCPUs (AMD EPYC).", "vibrations by B3LYP-D4 in C-PCM water, in PySCF, 3 runs (3 to 15 atoms): 7 to 344 s each on 4 vCPUs (AMD EPYC).", "search by a learned potential (OrbMol-v2) plus a model of solvation, 2 runs (3 to 4 atoms): 10 to 60 s each on 4 vCPUs (AMD EPYC).", "def2-TZVPD single points in PySCF, in four functionals in SMD water, and in ωB97M-V also in C-PCM and a vacuum, 3 runs (41 atoms): 1,168 to 1,933 s each on 16 vCPUs (AMD EPYC, Intel Xeon).", "def2-TZVPD single points in PySCF, in four functionals in SMD water, and in ωB97M-V also in C-PCM and a vacuum, 2 runs (26 to 27 atoms): 558 to 660 s each on 8 vCPUs (AMD EPYC, Intel Xeon).", "def2-TZVPD single points in PySCF, in four functionals in SMD water, and in ωB97M-V also in C-PCM and a vacuum, 3 runs (3 to 15 atoms): 18 to 175 s each on 4 vCPUs (AMD EPYC)."]}